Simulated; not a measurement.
{"formula": "Ca2CuSn6", "space_group": "Amm2", "property": "orbital make-up of the electronic states", "method": {"name": "r²SCAN, with Löwdin's projections of the states", "program": "our DFT code", "known_error": "In our tests on 61 crystals, our DFT code and VASP agreed within 0.05 eV on a centre and 1 point on a share nine times in ten, but another choice of orbitals often changes a share by 10 to 60% of itself, and typically moves a centre by 0.1 eV, or by 0.3 for an early metal's d and 0.7 for a metal's p."}, "notes": ["Our DFT code projects the states on free atoms' orbitals, made orthogonal by Löwdin's method, and our own script averages over energy, so counts and shares are approximate.", "A shell's centre is the mean energy of the middle 80% of its filled states, over all its element's atoms, and its marks are the means around their 10% and 90% points. Its count includes its share of the bonds, so a formally empty shell has one too.", "Energies are from the Fermi level, and states are counted down to −12 eV, or −17 for Sn 5s and Sn 5p. A shell may have gaps between its marks, so its centre is a mean and needn't be a level. Weight in a distant band can pull a mark far out, and the centre too.", "Densities of states are of both spins, and are converged to about 5%, except beside narrow peaks and in dips. Those at the Fermi level are averaged over about 0.1 eV, so beside a steep edge they take in its tail.", "The rest of the states lies in shells that aren't named, such as most elements' outer s, or in no orbital, as between the atoms. Most metals' empty p shells aren't projected on, so their neighbours' counts and shares take in part of that weight.", "The empty d shell of Ca is projected on for the shares, and not for the counts.", "The d shell of Ca is wide enough to take in part of the neighbours' states, so its weight at the Fermi level can be too high.", "These states are calculated without spin–orbit coupling, which would split Sn 5p.", "The remaining notes are on the crystal's structure and ground state.", "r²SCAN puts grey tin, the reference for Sn, about 0.1 eV per atom too far below white tin, the metal (against the real difference in Mehl et al., arXiv:2010.07168). So a metal's formation energy can be about 0.1 eV too high for each Sn atom, as our fit to measured intermetallics also finds, with a wide scatter. That changes its energy above the hull only where elemental Sn is a competing phase."], "structure": {"cell": {"a": 4.482, "b": 4.432, "c": 23.971}, "sites": [["Ca", "2a", 0, 0, 0], ["Ca", "2a", 0, 0, 0.341], ["Cu", "2b", 0.5, 0, 0.5567], ["Sn", "2a", 0, 0, 0.6141], ["Sn", "2a", 0, 0, 0.7348], ["Sn", "2b", 0.5, 0, 0.1148], ["Sn", "2b", 0.5, 0, 0.2359], ["Sn", "2b", 0.5, 0, 0.4516], ["Sn", "2b", 0.5, 0, 0.8769]], "relaxed_in": "r²SCAN", "starting_structure": "a calculated one from the Alexandria database"}, "values": {"filled_shells": {"Cu 3d": {"electrons_per_atom": 9.7, "centre_eV": -3.66, "lower_mark_eV": -4.3, "upper_mark_eV": -2.7}, "Sn 5s": {"electrons_per_atom": 1.5, "centre_eV": -7.22, "lower_mark_eV": -9.7, "upper_mark_eV": -2.7}, "Sn 5p": {"electrons_per_atom": 2.9, "centre_eV": -2.69, "lower_mark_eV": -7.1, "upper_mark_eV": -0.6}}, "states_at_the_fermi_level_per_eV_per_atom": 0.34, "mean_states_per_eV_per_atom_in_ranges_from_the_fermi_level": {"−1.5 to 0 eV": 0.49, "−0.3 to 0 eV": 0.34, "0 to 0.3 eV": 0.32, "0 to 1.5 eV": 0.35}, "shares_at_the_fermi_level_percent": {"Sn 5p": 64, "Ca 3d": 20, "Sn 5s": 8, "Cu 3d": 2, "the rest": 5}, "states_at_the_fermi_level_per_eV_per_atom_of_its_element": {"Ca 3d": 0.31, "Cu 3d": 0.066, "Sn 5s": 0.042, "Sn 5p": 0.33}}, "ground_state": {"method": "r²SCAN", "program": "our DFT code", "energy_above_hull_meV_per_atom": 39, "magnetic_order": "none"}, "notes_on_the_results": {"notes": ["Within 1.5 eV of the Fermi level the density of states, per eV and atom and averaged over about 0.1 eV, is highest (0.62) at −1.25 eV. Within 1.5 eV of the Fermi level it is lowest (0.28) at +0.55 eV."]}, "run_times": {"this_property": ["Our DFT code, r²SCAN single point with density of states, 2 runs (9 atoms, 8×8×8 k-mesh, 15×15×15 k-mesh for the density of states): 90 s each on 16 vCPUs (AMD EPYC).", "Of these, the runs added for the analysis of the shells (methods run: r²SCAN) used 24 vCPU-minutes.", "Of these, the runs added for the analysis of the Fermi level (methods run: r²SCAN) used 24 vCPU-minutes.", "A calculation may also rest on runs that weren't added for it."]}}